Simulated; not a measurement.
{"formula": "Sr6CaHf(BO3)6", "space_group": "R-3", "property": "band gap", "method": {"name": "HSE06, without phonons or spin–orbit coupling, but for the values that name the coupling", "program": "dft"}, "notes": ["HSE06's band edges were sought on its k-mesh, at points where the ground state's bands lie at or near their edges, and where its own levels pointed to a narrower gap. So a place that symmetry doesn't fix is usually taken from those bands, and is only rough.", "The change that spin–orbit coupling makes to the gap is from HSE06 made self-consistent with it.", "Coordinates of k are in the reciprocal axes of the conventional cell."], "structure": {"cell": {"a": 12.291, "c": 9.325}, "sites": [["Sr", "18f", 0.0362, 0.4666, 0.3128], ["Ca", "3a", 0, 0, 0], ["Hf", "3b", 0, 0, 0.5], ["B", "18f", 0.0597, 0.1961, 0.2376], ["O", "18f", 0.0068, 0.2641, 0.1906], ["O", "18f", 0.0345, 0.8669, 0.1538], ["O", "18f", 0.0437, 0.1587, 0.3825]], "relaxed_in": "r²SCAN", "starting_structure": "a calculated one from the Materials Cloud three-dimensional crystals database, as copied in the data set Massive Atomic Diversity"}, "values": {"band_gap_eV": 6.46, "gap_type": "indirect", "valence_top_at": "near k = (0.67, −0.56, 0.17)", "conduction_bottom_at": "Γ", "least_direct_gap_eV": 6.5, "least_direct_gap_at": "Γ", "band_gap_with_spin_orbit_eV": 6.45, "least_direct_gap_with_spin_orbit_eV": 6.49}, "ground_state": {"method": "r²SCAN", "program": "dft", "energy_above_hull_meV_per_atom": 0, "band_gap_eV": 5.31, "band_gap_with_spin_orbit_eV": 5.28, "magnetic_order": "none"}, "notes_on_the_results": {"on_the_method": {"known_error": "In our tests on 19 crystals other than halides to which it gave over 6 eV, HSE06 missed the measured gap, mostly an edge of absorption, by 0.65 eV on average, and was usually too narrow."}}, "run_times": {"this_property": ["HSE06 single point with band energies (32 atoms, 3×3×3 k-mesh, bands at 1 k-point): 42 s on 16 vCPUs (AMD EPYC).", "HSE06+SOC single point with band energies (32 atoms, 3×3×3 k-mesh, bands at 1 k-point): 5.6 min on 16 vCPUs (AMD EPYC).", "Together these used 1.7 vCPU-hours."]}}